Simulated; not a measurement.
{"formula": "CsSmMo2O8", "space_group": "P-3m1", "property": "refractive index and optical absorption", "method": {"name": "r²SCAN by independent particles, moved to HSE06's gap, without excitons, local fields, phonons or spin–orbit coupling", "program": "our DFT code", "known_error": "We have no test with 4f electrons held in the core, and in our tests on 54 other crystals with direct gaps over 1.2 eV, it missed the refractive index measured below the gap by 3% on average."}, "notes": ["The 4f electrons of Sm are held in the core, so every transition from or to them is missing, and the real crystal can absorb light below these onsets.", "The onsets share the error of HSE06's gap. In our tests on 35 oxides of early transition metals to which it gave over 4 eV, HSE06's gap was always wider than the measured one, mostly an edge of absorption, by 1.0 eV on average.", "The remaining notes are on the crystal's structure and ground state.", "Sm is calculated as trivalent, with its 4f electrons held in the core, so their moment and levels are left out. Its PAW file is pslibrary's, regenerated with an added f projector that was set by agreement with VASP.", "Sm's empty 4f level may really lie below the conduction band, and narrow the gap.", "The gap in r²SCAN is usually too narrow, unless a real 4f level lies inside it."], "structure": {"cell": {"a": 6.074, "c": 8.254}, "sites": [["Cs", "1a", 0, 0, 0], ["Sm", "1b", 0, 0, 0.5], ["Mo", "2d", "1/3", "2/3", 0.2581], ["O", "2d", "1/3", "2/3", 0.0495], ["O", "6i", 0.173, 0.827, 0.3276]], "relaxed_in": "r²SCAN", "starting_structure": "a calculated one from the Open Quantum Materials Database"}, "values": {"refractive_index_at_long_wavelengths": 1.76, "electronic_permittivity": 3.08, "refractive_index_at_589_nm": 1.79, "refractive_index_at_589_nm_by_polarisation": {"across c": 1.78, "along c": 1.82}, "birefringence_at_long_wavelengths": 0.036, "birefringence_at_589_nm": 0.037, "abbe_number": 31, "onset_of_direct_absorption_at_1_per_μm_eV": 5.64, "onset_above_band_gap_eV": 0.08, "onset_of_direct_absorption_at_10_per_μm_eV": 5.78, "direct_absorption_at_589_nm_per_μm": 0, "efficiency_of_an_ideal_solar_cell_0.5_μm_thick_by_direct_absorption_percent": 0.0}, "ground_state": {"method": "r²SCAN", "program": "our DFT code", "energy_above_hull_meV_per_atom": 39, "magnetic_order_without_4f_moments": "none"}, "notes_on_the_results": {"notes": ["Every transition is moved up by 1.05 eV, which makes the least direct gap 5.59 eV, as in HSE06. The band gap in HSE06 is 5.56 eV, and without phonons nothing is absorbed between the two.", "The transition across r²SCAN's least direct gap, at Γ, is forbidden or nearly so: its Kane energy 2|p|²/m is under 0.01 eV. The first transition at that point whose mean Kane energy is 1 eV or more lies 0.08 eV higher.", "The polarisations' onsets lie close together: their spread, from where one reaches 1 per μm to where all do, is 0.02 eV.", "Up to 13 eV, the mean ε₂, smoothed by 0.1 eV, has peaks of 6.1 at 6.3 eV, 3.9 at 8.7 eV and 3.3 at 10.9 eV.", "The remaining notes are on the crystal's structure and ground state.", "The crystal lies 39 meV per atom above another structure of this formula, one from the Materials Project in space group P2/c."]}, "run_times": {"this_property": ["Our DFT code, HSE06 single point with band energies (12 atoms, 18 k-points, bands at 2 k-points): 41 s on 16 vCPUs (Intel Xeon).", "Our DFT code, r²SCAN single point with independent-particle optics (12 atoms, 100 k-points, 113 bands, k·p interpolation between the k-points): 75 s on 4 vCPUs (Intel Xeon).", "Our DFT code, r²SCAN single point with independent-particle optics (12 atoms, 100 k-points, 1 k-point for the optics, 44 empty bands): 26 s on 4 vCPUs (Intel Xeon).", "Together these used 18 vCPU-minutes."]}}